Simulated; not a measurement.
{"formula": "InGaAs2", "space_group": "I-42d", "property": "surface energy and band edges", "of": {"face": "(0 0 1)", "termination": "half a plane of As, with InGa at 1.46 Å beneath it as cut"}, "method": {"name": "r²SCAN+rVV10 on a slab, with HSE06 for the band edges that are marked so", "program": "dft", "known_error": "In our tests on ten faces, ionisation energies were on average 0.4 eV off in HSE06 and 0.8 in r²SCAN, and up to 1.1 and 1.7 too low (MgO), and seven faces' affinities 0.3 and 0.4 eV off on average, and up to 0.9 and 1.2; the surface energy is untested."}, "notes": ["The cut leaves half of one plane on each side, and a face that ends in a whole plane can have very different values.", "The cut breaks 5.8 Ga–As (2.45 Å) and 5.8 In–As (2.63 Å) bonds per nm², for the two new faces together.", "The slab is bare and stoichiometric. A learned potential (PET-OMat) chose its cut and starting positions, from which r²SCAN+rVV10 relaxed it, with its middle held. A reconstruction may have been missed."], "caution": "Some of these results are doubtful; see the notes after them.", "structure": {"cell": {"a": 5.875, "c": 11.654}, "sites": [["In", "4a", 0, 0, 0], ["Ga", "4b", 0, 0, 0.5], ["As", "8d", 0.2757, 0.25, 0.125]], "relaxed_in": "r²SCAN+rVV10", "starting_structure": "a calculated one from the Alexandria database", "slab": {"atoms": 64, "thickness_A": 23.3, "surface_cell": {"a": 5.88, "b": 11.75, "gamma": 90.0}}}, "values": {"surface_energy_J_per_m2": 1.0, "ionisation_energy_eV": 5.14, "electron_affinity_eV": 4.63, "ionisation_energy_hse06_eV": 5.28, "electron_affinity_hse06_eV": 4.42, "gap_at_face_eV": 0.51, "tensile_surface_stress_averaged_over_directions_N_per_m": 1.1, "outer_atoms_move_out_from_slab_middle_A": {"As": 0.05}}, "ground_state": {"method": "r²SCAN+rVV10", "program": "dft", "energy_above_hull_meV_per_atom": 8, "magnetic_order": "none"}, "notes_on_the_results": {"notes": ["Relaxing forms new As–As bonds of 2.51 Å.", "It moves In atoms by up to 1.4 Å, so the values are of a face that has rearranged, and may no longer end as it was cut.", "The remaining notes are on the crystal's structure and ground state.", "Only estimates put some other structures of this formula higher, so one may still be lower. They rest partly on a stored DFT result in the DFT code's r²SCAN, shifted by a fit to the scale of the DFT code's r²SCAN+rVV10, and partly on a structure that a learned potential relaxed, and DFT didn't.", "At its size, the gap in r²SCAN+rVV10 is typically 20 to 40% too narrow, by our tests, and can be under half the real one."]}, "run_times": {"this_property": ["The learned potential PET-OMat, first guess at the structure, which DFT may not use (8 atoms): 7 s on 4 vCPUs (Intel Xeon).", "The learned potential PET-OMat, screening and relaxations of candidate slabs, 4 runs (at most 128 atoms): from 42 s (1 face) to 5.4 min (13 faces) on 16 vCPUs, summing to 8.1 min.", "r²SCAN+rVV10 relaxation in a fixed cell, 8 runs (cell with vacuum): from 31 s (24 atoms, 16 k-points, 4 steps) to 2.5 min (48 atoms, 8 k-points, 13 steps) on 16 vCPUs (AMD EPYC), summing to 14 min.", "r²SCAN+rVV10 single point, 12 runs: from 15 s (16 atoms, 90 k-points) to 1.8 min (64 atoms, 15 k-points, cell with vacuum) on 16 vCPUs (AMD EPYC), summing to 10 min.", "r²SCAN+rVV10 single point, 3 runs: from 18 s (8 atoms, 144 k-points) to 48 s (16 atoms, 105 k-points) on 4 vCPUs (AMD EPYC), summing to 1.8 min.", "r²SCAN+rVV10 single point with band energies, 4 runs (cell with vacuum): from 2.0 min (40 atoms, 16 k-points, bands at 20 k-points) to 5.7 min (64 atoms, 15 k-points, bands at 18 k-points) on 16 vCPUs (AMD EPYC), summing to 13 min.", "r²SCAN+rVV10 single point with band energies, 2 runs (8 atoms, bands at 1 k-point): 7 s (5×5×5 k-mesh) and 9 s (75 k-points) on 4 vCPUs (AMD EPYC).", "HSE06 single point (8 atoms, 75 k-points): 14 s on 16 vCPUs (AMD EPYC).", "HSE06 single point, 2 runs (cell with vacuum): 6.2 min (24 atoms, 9 k-points) and 69 min (48 atoms, 6 k-points) on 16 vCPUs (AMD EPYC).", "HSE06 single point, 2 runs (48 atoms, 6 k-points, cell with vacuum): 41 to 44 min each on 32 vCPUs (AMD EPYC).", "Together these used 78 vCPU-hours.", "These runs were for 4 cuts of its faces together."]}}